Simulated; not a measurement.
{"formula": "Sr5Nb4O15", "space_group": "P-3c1", "property": "orbital make-up of the electronic states", "method": {"name": "r²SCAN, with Löwdin's projections of the states", "program": "our DFT code", "known_error": "In our tests on 61 crystals, our DFT code and VASP agreed within 0.05 eV on a centre and 1 point on a share nine times in ten, but another choice of orbitals often changes a share by 10 to 60% of itself, and typically moves a centre by 0.1 eV, or by 0.3 for an early metal's d and 0.7 for a metal's p."}, "notes": ["Our DFT code projects the states on free atoms' orbitals, made orthogonal by Löwdin's method, and our own script averages over energy, so counts and shares are approximate.", "A shell's centre is the mean energy of the middle 80% of its filled states, over all its element's atoms, and its marks are the means around their 10% and 90% points. Its count includes its share of the bonds, so a formally empty shell has one too.", "What a shell has below the lowest energy that is counted, as in the 2s bands of N, O and F, is left out, so its count can be short.", "Energies are from the valence-band top, and states are counted down to −12 eV. A shell may have gaps between its marks, so its centre is a mean and needn't be a level. Weight in a distant band can pull a mark far out, and the centre too.", "The shares of the highest filled and the lowest empty state are means over any states that are degenerate with them. Those within 0.3 eV can differ, since a flatter band nearby can outweigh that state.", "The rest of the states lies in shells that aren't named, such as most elements' outer s, or in no orbital, as between the atoms. Most metals' empty p shells aren't projected on, so their neighbours' counts and shares take in part of that weight.", "The empty d shell of Sr is projected on for the shares, and not for the counts.", "The d shell of Sr is wide enough to take in part of the neighbours' states, so its weight in the filled states can be too high.", "The remaining notes are on the crystal's structure and ground state.", "In a wide-gap oxide of Ti, V, Nb, Ta, Mo or W, the gap in r²SCAN is typically 0 to 15% below the measured edge of absorption, by our tests."], "values": {"filled_shells": {"Nb 4d": {"electrons_per_atom": 2.6, "centre_eV": -3.25, "lower_mark_eV": -4.5, "upper_mark_eV": -1.7}, "O 2p": {"electrons_per_atom": 5.0, "centre_eV": -1.81, "lower_mark_eV": -3.9, "upper_mark_eV": -0.4}}, "shares_within_0.3_eV_of_the_valence_band_top_percent": {"O 2p": 96, "Sr 4d": 2, "Nb 4d": 1, "the rest": 1}, "shares_within_0.3_eV_of_the_conduction_band_bottom_percent": {"Nb 4d": 76, "O 2p": 18, "Sr 4d": 2, "the rest": 3}, "shares_of_the_highest_filled_state_percent": {"O 2p": 96, "Sr 4d": 2, "Nb 4d": 1, "the rest": 1}, "shares_of_the_lowest_empty_state_percent": {"Nb 4d": 76, "O 2p": 15, "Sr 4d": 2, "the rest": 7}}, "structure": {"cell": {"a": 5.672, "c": 22.955}, "sites": [["Sr", "2a", 0, 0, 0.25], ["Sr", "4d", "1/3", "2/3", 0.0297], ["Sr", "4d", "1/3", "2/3", 0.3583], ["Nb", "4c", 0, 0, 0.0906], ["Nb", "4d", "1/3", "2/3", 0.1972], ["O", "6f", 0.4568, 0, 0.25], ["O", "12g", 0.1024, 0.3321, 0.4444], ["O", "12g", 0.1198, 0.3322, 0.6539]], "relaxed_in": "r²SCAN", "starting_structure": "a measured one from the Crystallography Open Database"}, "ground_state": {"method": "r²SCAN", "program": "our DFT code", "energy_above_hull_meV_per_atom": 0, "magnetic_order": "none"}, "run_times": {"this_property": ["Our DFT code, r²SCAN single point with density of states, 2 runs (48 atoms, 75 k-points, 363-point k-mesh for the density of states): 1.9 to 2.0 min each on 16 vCPUs (Intel Xeon).", "Of these, the runs added for the analysis of the shells used 32 vCPU-minutes.", "Of these, the runs added for the analysis of the band edges used 30 vCPU-minutes."]}}